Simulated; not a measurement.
{"formula": "FeSi", "space_group": "Pm-3m", "property": "relaxed structure and formation energy", "method": {"name": "r²SCAN", "program": "our DFT code", "known_error": "On alloys and other crystals with few anions or none in our tests, it missed measured formation enthalpies by 0.05 eV per atom and volumes by 1.5% on average. Its competing phases and elements may have used one too. Put on one zero, their energies agreed within 0.13 meV per atom in nine of ten, but about one magnetic run in fifty ended in another state."}, "notes": ["A learned potential took the relaxation's first steps, and DFT finished it. No distortion of lower symmetry was looked for, except any that an order of spins or orbitals brings, so the crystal may be unstable against one.", "The hull is built from a list of measured and predicted phases of these elements, in the same method. Most of those were relaxed by a learned potential and then loosely by DFT, which in a few left the potential's cell as it was.", "In our tests the cohesive energies of 22 transition metals missed by 0.4 eV per atom on average, and a compound carries its elements' errors in proportion.", "The states at the Fermi level are averaged over about 0.1 eV.", "The formation energy is relative to ferromagnetic bcc Fe and diamond Si.", "r²SCAN puts the magnetic metals Cr, Fe and Co too low in energy beside many of their compounds, so one that has been made can seem unstable, most of all where that element is among its competing phases. In our tests, the formation energies of CoSb, Co₂P, Zr₂Co, HfCo₂, FeGe, FeSi and Cr₃Si lay about 0.1 to 0.2 eV per atom above measured ones, but those of Pt's alloys with Cr or Fe (CrPt₃, FePt, FePt₃ and Fe₃Pt) lay about as far below."], "values": {"formation_energy_eV_per_atom": -0.269, "energy_above_hull_meV_per_atom": 7, "cohesive_energy_eV_per_atom": 4.94, "band_gap_eV": 0.0, "states_at_fermi_level_per_eV_per_atom": 0.13, "unenhanced_sommerfeld_coefficient_mJ_per_K2_per_mol_of_atoms": 0.3, "density_g_per_cm3": 6.87, "volume_Å3_per_atom": 10.14, "magnetic_order": "none", "dimensions_of_bonding": 3, "is_polar": false, "nearest_neighbours_Å": {"Fe–Si": 2.36}, "neighbours": {"Fe": "8 Si at 2.36 Å and 6 Fe at 2.73 Å", "Si": "8 Fe at 2.36 Å and 6 Si at 2.73 Å"}, "lowest_mixture_of_other_formulas": [{"formula": "Fe5Si3", "space_group": "P6_3/mcm", "share_of_atoms": 0.571, "formation_energy_eV_per_atom": -0.239, "structure_is_from": "the Materials Project"}, {"formula": "FeSi2", "space_group": "Cmce", "share_of_atoms": 0.429, "formation_energy_eV_per_atom": -0.284, "structure_is_from": "the Materials Project"}], "energy_above_that_mixture_meV_per_atom": -11}, "measured": ["Measured on FeSi (cubic, P213): Sommerfeld coefficient 2.55 mJ/(K²·mol of atoms) (linear term below 0.1 K, from defect-induced carriers).", "Measured on FeSi (cubic, P213): band gap 0.06 eV (approximate, below 100 K; gap closes at higher temperature).", "Measured on FeSi (B20, P213): band gap 0.05 eV (at low temperature, approximate).", "Measured on FeSi (P213): density 6.1 g/cm³ (300 K).", "Measured on FeSi (P213): density 6.1 g/cm³.", "Measured on FeSi (P213): formation enthalpy -78.8 kJ/mol, or -0.408 eV/atom (298.15 K).", "Measured on FeSi (P213): formation enthalpy -19.2 kcal/mol (298 K, listed as formation energy)."], "structure": {"cell": {"a": 2.727}, "sites": [["Fe", "1a", 0, 0, 0], ["Si", "1b", 0.5, 0.5, 0.5]], "relaxed_in": "r²SCAN", "before_relaxation": {"source": "a calculated one from the Materials Cloud three-dimensional crystals database, as copied in the data set Massive Atomic Diversity", "space_group": "Pm-3m", "cell": {"a": 2.733}, "sites": [["Fe", "1a", 0, 0, 0], ["Si", "1b", 0.5, 0.5, 0.5]]}}, "repeats": [{"of": "relaxation and ground state", "report": ["VASP relaxed FeSi again in r²SCAN, from our DFT code's structure but with its own starting spins, with VASP's own PAW files and energies of the elements. Our DFT code's values are in brackets.", "It has space group Pm-3m, with a = 2.725 Å (2.727 Å).", "Formation energy: −0.264 eV per atom (−0.269).", "Volume: 10.12 Å³ per atom (10.14).", "Gap: 0.00 eV (0.00)."], "run_times": {"this_calculation": ["The learned potential PET-OMat, finite-difference Hessian to precondition DFT's relaxation, 4 runs: from 8 s (2 atoms) to 12 s (4 atoms) on 4 vCPUs (Intel Xeon), summing to 39 s."]}}], "notes_on_the_results": {"notes": ["The crystal lies 7 meV per atom above another structure of this formula, one from the Materials Project in space group P2_13. That structure has a formation energy of −0.276 eV per atom and 10.9 Å³ per atom, and is listed with 8 atoms in its primitive cell. On its own mesh of k-points, that structure's gap is zero in r²SCAN. The Materials Project or the COD lists a sample in that space group.", "The relaxed crystal is itself among the listed phases, one built by analogy with a form of RuSi.", "No lower state came from starting with parallel or opposed spins.", "It has no gap, as the valence and conduction bands overlap, by at least 0.33 eV."]}, "run_times": {"relaxation_and_ground_state": ["Our DFT code, r²SCAN single point, 17 runs: from 2 s (2 atoms, 2,662 k-points, light settings) to 11 s (4 atoms, 1,728 k-points, spin-polarised, light settings) on 4 vCPUs (AMD EPYC), summing to 82 s.", "Our DFT code, r²SCAN relaxation, 4 runs: from 4 s (2 atoms, 4,394 k-points, 6 steps) to 9 s (4 atoms, 9×9×9 k-mesh, spin-polarised, 7 steps) on 4 vCPUs (AMD EPYC), summing to 29 s.", "Our DFT code, r²SCAN single point with band energies, 4 runs (2 atoms, 2,000 k-points): from 2 s (bands at 9 k-points) to 6 s (bands at 338 k-points) on 4 vCPUs (AMD EPYC), summing to 17 s.", "Together these used 8.5 vCPU-minutes."]}}